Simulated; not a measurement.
{"formula": "YCrNpO6", "space_group": "P-31c", "property": "electric field gradients and quadrupole couplings", "method": {"name": "r²SCAN+U (U = 1 eV on Cr and 1 eV on Np)", "program": "dft", "known_error": "In our tests on 74 crystals, none a known magnet or with a U, 83 quadrupole couplings lay typically 10% from the measured ones, but small ones can be far off, and in four salts with nearly degenerate d orbitals Fe's Mössbauer splittings were mostly 1.6 to 3 times too large."}, "notes": ["The gradients are for atoms at rest. Vzz is the tensor's principal value of largest size. A coupling is the size of eQVzz/h, for the isotope's tabulated quadrupole moment Q (Stone, IAEA, INDC(NDS)-0833, 2021).", "Spin–orbit coupling is left out, which can move the gradients at and beside Np. In our tests it moved some heavy elements' by next to nothing, and Bi's in Bi₂Se₃ by over half.", "The gradients are those of the magnetic state, whose order, uneven filling of the orbitals or slight distortion can give a site a gradient or an asymmetry that the structure's symmetry forbids. Where it makes a site's atoms differ, the largest is given. An NQR line leaves out the hyperfine field of that order, which would split it.", "The remaining notes are on the crystal's structure and ground state.", "The ground state's moments on neptunium are the spins alone, without the orbital moments that spin–orbit coupling brings. The real moments on neptunium, and their order, may be quite different, or they may vanish.", "In our tests on oxides, the gap in r²SCAN with a U missed measured ones by 0.5 eV on average, and was about as often too wide as too narrow.", "With spin–orbit coupling a gap in r²SCAN+U is usually too narrow, so it needn't be nearer the real one than the gap without.", "r²SCAN+U can choose the wrong magnetic order, or give one to a crystal that really has none."], "caution": "The crystal's structure or ground state is in some doubt; see the notes after the results.", "structure": {"cell": {"a": 5.282, "c": 9.726}, "sites": [["Y", "2b", 0, 0, 0], ["Cr", "2c", "1/3", "2/3", 0.25], ["Np", "2d", "2/3", "1/3", 0.25], ["O", "12i", 0.0118, 0.3579, 0.1383]], "relaxed_in": "r²SCAN+U (U = 1 eV on Cr and 1 eV on Np)", "starting_structure": "a calculated one from the Alexandria database"}, "values": {"sites": {"Y": {"Vzz_1e21_V_per_m2": -1.88, "asymmetry": 0.0}, "Cr": {"Vzz_1e21_V_per_m2": -0.47, "asymmetry": 0.0, "isotope": "53Cr", "quadrupole_coupling_size_MHz": 1.71, "highest_NQR_line_MHz": 0.853}, "Np": {"Vzz_1e21_V_per_m2": null}, "O": {"Vzz_1e21_V_per_m2": -3.95, "asymmetry": 0.57, "Vzz_axis": "at 87° to its shortest bond (to Cr)", "isotope": "17O", "quadrupole_coupling_size_MHz": 2.44, "highest_NQR_line_MHz": 0.694}}}, "ground_state": {"method": "r²SCAN+U", "program": "dft", "energy_above_hull_meV_per_atom": 35, "magnetic_order": "ferromagnetic", "kind_of_order_is_decided_in_this_method": false}, "notes_on_the_results": {"notes": ["In 10²¹ V/m², Vzz comes out as +34.4 (asymmetry 0.00) at Np. That isn't given as a value, since the f shell may be partly filled, and this calculation can't be relied on for which of its orbitals are filled.", "By Löwdin's projections, O's p orbital along the axis of Vzz holds 1.69 electrons, and the two across it 1.58 each on average. These counts move charge from anions to cations, so they compare only between sites with like neighbours, and to about 0.03 electron. In our tests an imbalance of under 0.2 electron followed the gradient poorly.", "The remaining notes are on the crystal's structure and ground state.", "The magnetic order is undecided, since the lowest states are too close to rank with confidence.", "The gap depends on the order: in r²SCAN+U and on the same k-points, another state, with opposed spins and no net moment, has a gap that is 0.12 eV wider.", "The electrons with a U may settle in several states, and this is the lowest that a search found in this cell."]}, "run_times": {"this_property": ["r²SCAN+U single point with electric field gradients (18 atoms, 196 k-points, spin-polarised): 29 s on 16 vCPUs (Intel Xeon).", "r²SCAN+U single point (18 atoms, 196 k-points, spin-polarised): 35 s on 16 vCPUs (Intel Xeon).", "Together these used 17 vCPU-minutes."]}}